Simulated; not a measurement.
{"formula": "SrZn2WN4", "space_group": "I-42m", "property": "dielectric response", "method": {"name": "r²SCAN perturbation theory, at 0 K", "program": "dft", "known_error": "In our tests against measurements, in r²SCAN, electronic permittivities over 5, in transition metals' compounds, were typically 16% too high (12 crystals), and static ones under 20 in those compounds were 13% off (10, mostly measured at room temperature)."}, "notes": ["The indices and the reflectance, at normal incidence, hold well below the gap and above the vibrations, and the polarisability is by Clausius and Mossotti's relation. A single permittivity is a mean over directions, and the single index and the reflectance follow from the mean electronic permittivity. The principal indices are listed lowest first, and the birefringence is their spread.", "Tensors have x along a and y in the plane of a and b, and a Born tensor is that of the atom at its site's listed position, with a row for each direction of the field.", "The listed frequencies are harmonic, at Γ and transverse, with each degenerate set given once. Stability away from Γ wasn't calculated.", "The static permittivity is for a cell that keeps its shape, so it leaves out any part from a piezoelectric strain.", "The values leave out spin–orbit coupling.", "The remaining notes are on the crystal's structure and ground state.", "The gap in r²SCAN is typically 20 to 30% too narrow, by our tests."], "caution": "Some of these results are doubtful; see the notes after them.", "values": {"static_permittivity": 15.0, "electronic_permittivity": 6.52, "ionic_permittivity": 8.47, "refractive_index": 2.55, "principal_refractive_indices": [2.536, 2.536, 2.587], "birefringence": 0.051, "reflectance_below_the_gap": 0.191, "electronic_polarisability_Å3_per_formula_unit": 16.8, "static_permittivity_tensor": [[13.2, 0, 0], [0, 13.2, 0], [0, 0, 18.5]], "electronic_permittivity_tensor": [[6.43, 0, 0], [0, 6.43, 0], [0, 0, 6.69]], "born_charges_e": [{"site": "Sr", "mean": 2.54, "tensor": [[2.57, 0, 0], [0, 2.57, 0], [0, 0, 2.48]]}, {"site": "Zn", "mean": 2.29, "tensor": [[2.45, 0.5, 0], [-0.5, 2.45, 0], [0, 0, 1.96]]}, {"site": "W", "mean": 4.1, "tensor": [[3.64, 0, 0], [0, 3.64, 0], [0, 0, 5.01]]}, {"site": "N", "mean": -2.8, "tensor": [[-2.78, -0.82, 1.1], [-0.82, -2.78, 1.1], [1.17, 1.17, -2.85]]}], "infrared_active_frequencies_cm-1": [130, 169, 171, 173, 193, 321, 399, 446, 698, 729], "permittivity_that_each_adds": [1.62, 0.01, 0.83, 0.73, 1.49, 0.03, 0.78, 1.09, 0.71, 1.19], "other_optical_frequencies_cm-1": [137, 407, 444, 461, 895], "highest_polar_longitudinal_frequency_cm-1": 838}, "structure": {"cell": {"a": 5.345, "c": 7.589}, "sites": [["Sr", "2a", 0, 0, 0], ["Zn", "4d", 0, 0.5, 0.25], ["W", "2b", 0, 0, 0.5], ["N", "8i", 0.1998, 0.1998, 0.3548]], "relaxed_in": "r²SCAN", "starting_structure": "a calculated one from the Alexandria database"}, "ground_state": {"method": "r²SCAN", "program": "dft", "energy_above_hull_meV_per_atom": 65, "magnetic_order": "none"}, "notes_on_the_results": {"notes": ["The k-mesh may be coarse for the vibrations. It wasn't refined further, since a small error in their forces would change the static permittivity by under 4%.", "Of the 8.47 that the ions add to the mean permittivity, 1.62 comes from the vibration at 130 cm⁻¹ (kinetic energy 72% Sr and 23% W), 1.49 from that at 193 cm⁻¹ (75% Zn and 18% W) and 1.19 from that at 729 cm⁻¹ (92% N). The polar vibrations' mean frequency, weighted by what each adds and taken over inverse squares, is 205 cm⁻¹.", "The lowest optical vibration's kinetic energy is 72% Sr and 23% W, and the highest one's 100% N."]}, "run_times": {"this_property": ["r²SCAN DFPT Γ-point phonons, permittivity and Born charges with their ground state (8 atoms, 5×5×5 k-mesh, further k-points of its own for the field's response): 29 s on 16 vCPUs (Intel Xeon)."]}}